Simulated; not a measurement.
{"formula": "Cu4AgZn2", "space_group": "Immm", "property": "Bader charges", "method": {"name": "r²SCAN, with Bader's analysis of the density", "program": "our DFT code", "known_error": "In our tests on over 100 crystals, our DFT code's and VASP's mean charges of an element differed by 0.01 e in the median, and by about 0.3 e at most, in perchlorates, where our DFT code's match a calculation with all the electrons."}, "notes": ["Sites are numbered by element in the order of the structure's list, and are given only where an element's atoms differ by 0.05 e or more.", "A Bader charge is not an oxidation state: in a salt it's usually smaller, and in an alloy it also counts how the atoms share the space.", "Our own script averages the atoms' charges, and gives any maximum of the density on a bond between two like atoms of a non-metal or metalloid to those atoms.", "Electrons between the atoms, as in an electride, count as an atom's unless the density has a maximum there."], "values": {"mean_charges_e": {"Cu": -0.06, "Ag": -0.19, "Zn": 0.21}, "charges_of_unlike_sites_e": {"Cu1": -0.09, "Cu2": -0.02}, "mean_basin_volumes_Å3": {"Cu": 12.0, "Ag": 17.8, "Zn": 13.3}}, "structure": {"cell": {"a": 2.611, "b": 4.023, "c": 17.588}, "sites": [["Cu", "4i", 0, 0, 0.1474], ["Cu", "4j", 0.5, 0, 0.2717], ["Ag", "2a", 0, 0, 0], ["Zn", "4i", 0, 0, 0.4047]], "relaxed_in": "r²SCAN", "starting_structure": "a calculated one from the Alexandria database"}, "ground_state": {"method": "r²SCAN", "program": "our DFT code", "energy_above_hull_meV_per_atom": 76, "magnetic_order": "none"}, "run_times": {"this_property": ["Our DFT code, r²SCAN single point with Bader charges (7 atoms, 960 k-points): 32 s on 4 vCPUs (AMD EPYC)."]}}